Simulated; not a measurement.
{"formula": "Y4GeAs2S", "space_group": "P2/m", "property": "optical response and colour of a metal", "method": {"name": "r²SCAN", "program": "dft", "known_error": "In our tests on 21 metals, its reflectance near 633 nm missed the measured one by 4 percentage points in the median, but by 19 to 28 in copper, TiN and AuAl₂, and in an earlier test by 38 in VN."}, "notes": ["The spectrum is that of independent particles, without local fields or spin–orbit coupling. The free electrons' damping isn't calculated, but taken as 0.1 eV. The transitions between bands are smeared by 0.1 eV, and their lifetimes, which would smooth peaks and dips, are left out.", "A reflectance is a flat surface's at normal incidence, and the colour is that of its mirror reflection in daylight. They and ε are means over polarisations. The film is free-standing and has that mean ε, and the sunlight is AM1.5G. The sphere is far smaller than the wavelength, and a value for a range is a mean over photon energy.", "The lowest plasmon is taken as the first energy at which ε₁ rises through zero with an ε₂ under 2, or under 5 if that zero is sharp. The strongest peak of energy loss can lie far higher. Over 8 eV ε₁ often grazes zero, so the plasmon can be many eV wide, and another zero could have counted. Its energy hasn't been tested against measurement."], "values": {"unscreened_plasma_energy_of_free_electrons_eV": 2.0, "least_unscreened_plasma_energy_over_polarisations_eV": 1.79, "polarisation_of_plasmon_and_onset": "in the direction in which the crystal conducts best", "lowest_plasmon_eV": 16.33, "interband_onset_eV": null, "reflectance_percent": {"450 nm": 34, "550 nm": 34, "633 nm": 34, "650 nm": 34}, "permittivity_at_633_nm": {"ε1": 6.8, "ε2": 9.0}, "interband_ε2": {"0.5 eV": 18, "0.75 eV": 17, "1 eV": 13, "1.25 eV": 11, "1.5 eV": 10, "2 eV": 8.9, "3 eV": 8.7, "5 eV": 8.5}, "colour_CIELAB": {"L*": 65, "a*": 0, "b*": 0, "C*": 0}, "sunlight_absorbed_by_an_opaque_piece_percent": 63, "daylight_through_a_10_nm_film_percent": 43, "width_of_hyperbolic_range_eV": 0.0, "absorption_of_a_small_sphere_in_water_um2_per_um3": {"400 to 700 nm": 14, "700 to 1350 nm": 7.2}, "mean_interband_ε2_from_800_to_2500_nm": 14}, "structure": {"cell": {"a": 7.076, "b": 4.083, "c": 7.077, "beta": 109.31}, "sites": [["Y", "2m", 0.2503, 0, 0.7542], ["Y", "2n", 0.2483, 0.5, 0.2489], ["Ge", "1a", 0, 0, 0], ["As", "1e", 0.5, 0.5, 0], ["As", "1g", 0.5, 0, 0.5], ["S", "1f", 0, 0.5, 0.5]], "relaxed_in": "r²SCAN", "starting_structure": "a calculated one from the Alexandria database"}, "ground_state": {"method": "r²SCAN", "program": "dft", "energy_above_hull_meV_per_atom": 14, "magnetic_order": "none"}, "notes_on_the_results": {"notes": ["The free electrons' plasma energy is 2.00 eV (2.1 at 30° from a, 2.1 along b and 1.8 at 49° from c). The plasmon is given for light polarised in the direction in which the crystal conducts best. That polarisation's ε₁ first rises through zero at 0.43 eV, but with an ε₂ of 11 that is too damped to count as a plasmon. The lowest zero that is sharp, or has little loss, is the plasmon at 16.33 eV.", "Up to 8 eV, the mean ε₂ of the transitions between bands has a local peak of 18 at 0.6 eV. For light polarised in the direction in which the crystal conducts best, the ε₂ of the transitions between bands is already over 1 at 0.3 eV, the lowest energy that is looked at, so no onset is given. A clear window, in which it stays under 1 just above the plasmon, is looked for only where the plasmon lies under 5 eV.", "The absorption of a small sphere of it in water has no strong, clear peak between 0.5 and 5 eV, but rises to 42 μm² per μm³ by 5 eV. The sphere's plasmon needs ε₁ near −3.5 and a small ε₂.", "From 5.51 eV to 6.57 eV, ε₁ is negative for one polarisation and positive for another, and that is the widest of several such stretches. But to count as hyperbolic it has to be larger in size than ε₂ in both, and no such range is 0.05 eV wide. Within that stretch it comes nearest at 5.75 eV, where ε is −0.58 + 7.8i at 8° from a and 0.59 + 8.3i along b."]}, "run_times": {"this_property": ["r²SCAN single point with independent-particle optics (8 atoms, 324 k-points, 124 bands, k·p interpolation between the k-points): 1.9 min on 4 vCPUs (AMD EPYC)."]}}